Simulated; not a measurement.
{"formula": "Co4GaAl3", "space_group": "Pmmm", "property": "surface energy and work function", "of": {"face": "(0 1 1)", "terminations": ["CoAl, with CoAl at 0.89 Å and CoGa at 1.78 Å beneath it as cut", "CoAl, with CoGa at 0.88 Å beneath it as cut"]}, "method": {"name": "r²SCAN on a slab", "program": "dft", "known_error": "In our r²SCAN tests on four faces of Fe and Ni, work functions were 0.25 to 1.0 eV too low, and Fe's mean surface energy matched measurement; other magnets' are untested."}, "notes": ["The slab was started in the crystal's magnetic order, and no other was tried at the face.", "The surface stress is rough: in our test on one face of a metal, it went from 0.8 to 1.9 N/m with the mesh and the thickness.", "The moments are sizes, for each element's outermost atoms, however deep those lie. Each is within a sphere whose radius is about 0.4 of its atom's shortest bond, so a change in that bond at the face changes the value by that alone.", "The slab's two sides differ, so its energy and stress are their means, and any pair of numbers is in the order of the terminations.", "The slab is bare and stoichiometric. A learned potential (PET-OMat) chose its cut and starting positions, from which r²SCAN relaxed it, with its middle held. A reconstruction may have been missed, and no other thickness was tried.", "The remaining notes are on the crystal's structure and ground state.", "r²SCAN can give a metal moments that are too large, or that the real one lacks, and can choose the wrong order."], "caution": "Some of these results are doubtful; see the notes after them.", "values": {"mean_surface_energy_J_per_m2": 2.68, "work_function_eV": [4.25, 4.11], "mean_tensile_surface_stress_averaged_over_directions_N_per_m": 2.9, "outer_atoms_move_out_from_slab_middle_A": [{"Al": -0.09, "Co": 0.0}, {"Al": -0.08, "Co": -0.01}], "moment_within_spheres_of_topmost_atoms_μB": [{"Co": 1.78}, {"Co": 1.95}], "their_moment_within_spheres_in_the_crystal_μB": [{"Co": 0.7}, {"Co": 0.66}]}, "structure": {"cell": {"a": 2.901, "b": 3.973, "c": 7.948}, "sites": [["Co", "1a", 0, 0, 0], ["Co", "1c", 0, 0, 0.5], ["Co", "2r", 0, 0.5, 0.2499], ["Ga", "1f", 0.5, 0.5, 0], ["Al", "1h", 0.5, 0.5, 0.5], ["Al", "2s", 0.5, 0, 0.2519]], "relaxed_in": "r²SCAN", "starting_structure": "a calculated one from the Alexandria database", "slab": {"atoms": 24, "thickness_A": 10.7, "surface_cell": {"a": 2.9, "b": 8.89, "gamma": 90.0}}}, "ground_state": {"method": "r²SCAN", "program": "dft", "energy_above_hull_meV_per_atom": 0, "magnetic_order": "ferrimagnetic"}, "notes_on_the_results": {"notes": ["The final run leaves forces of up to 0.37 eV/Å, so the slab isn't fully relaxed.", "The final run lies 0.02 J/m² above the end of the relaxation, so it may be in another state of its spins or orbitals, in which the atoms weren't relaxed.", "The cut breaks 38.8 Co–Al (2.46 to 2.47 Å), 15.5 Co–Co (2.81 Å), 7.8 Al–Al (2.80 Å), 7.8 Co–Ga (2.46 Å) and 7.8 Ga–Al (2.82 Å) bonds per nm², for the two new faces together.", "Another cut of this face gives 2.65 J/m², as the mean of its two sides."]}, "run_times": {"this_property": ["The learned potential PET-OMat, first guess at the structure, which DFT may not use (8 atoms): 7 s on 4 vCPUs (Intel Xeon).", "The learned potential PET-OMat, screening and relaxations of candidate slabs, 3 runs (at most 96 atoms): from 20 s (1 face) to 2.2 min (12 faces) on 16 vCPUs (AMD EPYC), summing to 3.2 min.", "r²SCAN relaxation in a fixed cell, 3 runs (spin-polarised, cell with vacuum): from 3.1 min (16 atoms, 130 k-points, 5 steps) to 8.0 min (24 atoms, 65 k-points, 6 steps) on 16 vCPUs (AMD EPYC), summing to 15 min.", "r²SCAN relaxation in a fixed cell (24 atoms, 65 k-points, spin-polarised, cell with vacuum, 5 steps): 23 min on 32 vCPUs (AMD EPYC).", "r²SCAN single point, 6 runs (spin-polarised): from 35 s (8 atoms, 2,261 k-points) to 6.7 min (24 atoms, 133 k-points, cell with vacuum) on 16 vCPUs (AMD EPYC), summing to 18 min.", "r²SCAN single point (24 atoms, 133 k-points, spin-polarised, cell with vacuum): 8.4 min on 32 vCPUs (AMD EPYC).", "r²SCAN relaxation in a fixed cell, with its SCF unconverged (24 atoms, 65 k-points, spin-polarised, cell with vacuum, 4 steps): 13 min on 16 vCPUs (AMD EPYC).", "r²SCAN single point, with its SCF unconverged (24 atoms, 133 k-points, spin-polarised, cell with vacuum): 9.2 min on 16 vCPUs (AMD EPYC).", "Together these used 33 vCPU-hours.", "These runs were for 4 cuts of its faces together."]}}